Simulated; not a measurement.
{"formula": "ScPt3", "space_group": "Pm-3m", "property": "relaxed structure and ground state", "method": {"name": "LAK", "program": "VASP 6.6.1", "in_general": "The crystal is relaxed with density functional theory in VASP, a plane-wave PAW code, using LAK, a meta-GGA functional, with spin. DFT starts from a learned potential's guess (PET-MAD or PET-OMat) where that lies near the starting structure, and from the starting structure too where the guess goes far. A few collinear magnetic orders are tried wherever a moment survives, and the relaxation keeps the starting symmetry unless such an order lowers it. All this is at 0 K, for perfectly ordered crystals, without zero-point energy, spin–orbit coupling, a Hubbard U or long-range dispersion forces. VASP gives the energies, forces and stresses, and our own optimiser moves the atoms and the cell, with the stress corrected for the finite cutoff."}, "caution": "Some of these results are doubtful; see the notes after them.", "values": {"volume_Å3_per_atom": 16.36, "density_g_per_cm3": 15.99, "formation_energy_eV_per_atom": -1.055, "band_gap_eV": 0.0, "magnetic_order": "ferromagnetic", "net_spin_moment_μB_per_formula_unit": 0.23, "largest_atomic_spin_moment_μB": 0.11}, "structure": {"cell": {"a": 4.03}, "sites": [["Sc", "1a", 0, 0, 0], ["Pt", "3c", 0, 0.5, 0.5]], "relaxed_in": "LAK", "starting_structure": "a measured one from the Crystallography Open Database", "before_relaxation": {"space_group": "Pm-3m", "cell": {"a": 3.954}, "sites": [["Sc", "1a", 0, 0, 0], ["Pt", "3c", 0, 0.5, 0.5]]}}, "measured": ["Measured at an unlisted temperature: a = 3.954 Å (Bronger, Journal of the Less-Common Metals 12, 63, 1967; COD 1523300). The relaxed volume is 5.9% larger."], "notes_on_the_results": {"notes": ["Relaxed ScPt₃: space group Pm-3m, 4 atoms in the primitive cell, 16.36 Å³ per atom, 15.99 g/cm³", "Neighbours: Sc has 12 Pt at 2.85 Å [cuboctahedron]. Pt has 4 Sc at 2.85 Å and 8 Pt at 2.85 Å [cuboctahedron].", "Formation energy: −1.055 eV per atom, from hcp Sc (space group P6_3/mmc, ferromagnetic in LAK, unlike the real metal) and fcc Pt (space group Fm-3m, ferromagnetic in LAK, unlike the real metal).", "Magnetism: undecided, since the lowest states are too close to rank with confidence. The results here are for one of them, which is ferromagnetic, with a net moment of 0.23 μB per formula unit (μ₀M = 0.040 T). The moments within atomic spheres, whose radii are about 0.4 of each atom's shortest bond and so grow with it, are Pt 0.11 μB. DFT often gives a metal weak moments that the real one lacks, so these may not be real.", "This is the lowest state found from two collinear starts. On the structure relaxed from parallel spins, rougher runs with fewer k-points give the states these energies in meV per Pt: parallel, −1.1; no moments, 0. With each relaxed and with the full k-points, the best other state lies 0.6 meV per Pt higher.", "Band gap (LAK): none, so it is a metal. The density of states at the Fermi level, averaged over about 0.1 eV, is 0.73 per eV per atom. Its spin polarisation is 12%, in favour of the minority spin."]}, "run_times": {"this_calculation": ["VASP, LAK single point, 3 runs (4 atoms, light settings): from 57 s (500 k-points) to 2.5 min (500 k-points, spin-polarised) on 4 vCPUs (AMD EPYC), summing to 5.0 min.", "The learned potential PET-OMat, finite-difference Hessian to precondition DFT's relaxation, 3 runs (4 atoms): 8 to 12 s each on 4 vCPUs, summing to 29 s.", "VASP, LAK relaxation (4 atoms, 500 k-points, 4 steps): 4.2 min on 4 vCPUs (AMD EPYC).", "VASP, LAK relaxation, 2 runs (4 atoms, 13×13×13 k-mesh, 3 steps): 99 s and 4.7 min (spin-polarised) on 16 vCPUs (Intel Xeon).", "VASP, LAK single point with band energies (4 atoms, 13×13×13 k-mesh, bands at 78 k-points, spin-polarised): 2.5 min on 16 vCPUs (AMD EPYC).", "Together these used 3.0 vCPU-hours."]}}